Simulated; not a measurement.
{"formula": "K4ZnU3N8", "space_group": "R-3m", "property": "relaxed structure and formation energy", "method": {"name": "r²SCAN", "program": "dft", "known_error": "On compounds of Pa to Cm in our tests, with or without rVV10, it missed over 50 measured formation enthalpies by 0.07 to 0.08 eV per atom and 147 volumes by 2.2% on average. Its competing phases and elements may have used any of our builds. Put on one zero, their energies agreed within 0.13 meV per atom in nine of ten, but about one magnetic run in fifty ended in another state."}, "notes": ["A learned potential took the relaxation's first steps, and DFT finished it. No distortion of lower symmetry was looked for, except any that an order of spins or orbitals brings, so the crystal may be unstable against one.", "The values with spin–orbit coupling rest on a further run, with no atom moved. All the others leave it out. With Pa to Cm we haven't tested the coupling's effect on the formation energy against measurement, and it can differ much between functionals and between programs.", "The hull is built from a list of measured and predicted phases of these elements, in the same method. Most of those were relaxed by a learned potential and then loosely by DFT, which in a few left the potential's cell as it was.", "In our tests the cohesive energies of Th to Cm missed by up to 1 eV per atom.", "A label such as K1 counts that element's sites, in the structure's order.", "The formation energy is relative to bcc K, hcp Zn, α-U and N₂ molecules.", "Our list of phases has no other structure of this formula, so none was compared.", "In our tests against measurement, r²SCAN bound U₂N₃ too strongly, by 0.12 to 0.15 eV per atom, though it had UN's formation energy right.", "Uranium has no stable isotope, so this crystal is radioactive.", "The gap in r²SCAN is typically 20 to 30% too narrow, by our tests.", "With spin–orbit coupling a gap in r²SCAN is usually too narrow, so it needn't be nearer the real one than the gap without."], "caution": "Some of these results are doubtful; see the notes after them.", "values": {"formation_energy_eV_per_atom": -0.909, "energy_above_hull_meV_per_atom": 69, "cohesive_energy_eV_per_atom": 4.63, "band_gap_eV": 1.18, "density_g_per_cm3": 6.69, "volume_Å3_per_atom": 16.26, "magnetic_order": "none", "formation_energy_with_spin_orbit_eV_per_atom": -0.949, "band_gap_with_spin_orbit_eV": 0.99, "dimensions_of_bonding": 3, "is_polar": false, "nearest_neighbours_Å": {"U–N": 2.17, "Zn–N": 2.39, "K–N": 2.8}, "neighbours": {"K1": "6 N at 2.80 Å", "K2": "6 N (2 at 2.90 and 4 at 2.97 Å)", "Zn": "6 N at 2.39 Å [ZnN₆ octahedron, angles 77 to 103°]", "U": "6 N (4 at 2.17 and 2 at 2.25 Å), 4 U at 3.45 Å and 2 Zn at 3.45 Å [UN₆ octahedron, angles 77 to 103°]", "N1": "3 U at 2.25 Å and 3 K at 2.90 Å", "N2": "2 U at 2.17 Å (105° apart), 1 Zn at 2.39 Å and 3 K (1 at 2.80 and 2 at 2.97 Å)"}, "shortest_distances_of_other_pairs_Å": {"K–K": 3.45, "K–Zn": 3.73, "K–U": 3.73}, "lowest_mixture_of_other_formulas": [{"formula": "KUN2", "space_group": "R-3m", "share_of_atoms": 0.731, "formation_energy_eV_per_atom": -1.244, "structure_is_from": "our own calculations"}, {"formula": "KN2", "space_group": "C2/m", "share_of_atoms": 0.188, "formation_energy_eV_per_atom": -0.21, "structure_is_from": "Alexandria"}, {"formula": "KZn13", "space_group": "Fm-3c", "share_of_atoms": 0.067, "formation_energy_eV_per_atom": -0.105, "structure_is_from": "the Materials Project"}, {"formula": "UN2", "space_group": "Fm-3m", "share_of_atoms": 0.014, "formation_energy_eV_per_atom": -1.558, "structure_is_from": "the Materials Project"}], "energy_above_that_mixture_meV_per_atom": 69}, "structure": {"cell": {"a": 6.895, "c": 18.954}, "sites": [["K", "3a", 0, 0, 0], ["K", "9e", 0.5, 0, 0], ["Zn", "3b", 0, 0, 0.5], ["U", "9d", 0.5, 0, 0.5], ["N", "6c", 0, 0, 0.2219], ["N", "18h", 0.1526, 0.8474, 0.112]], "relaxed_in": "r²SCAN", "before_relaxation": {"source": "a calculated one from the Alexandria database", "space_group": "R-3m", "cell": {"a": 6.941, "c": 19.085}, "sites": [["K", "3a", 0, 0, 0], ["K", "9e", 0.5, 0, 0], ["Zn", "3b", 0, 0, 0.5], ["U", "9d", 0.5, 0, 0.5], ["N", "6c", 0, 0, 0.2213], ["N", "18h", 0.1516, 0.8484, 0.1121]]}}, "notes_on_the_results": {"notes": ["Through its 6 N, Zn shares edges with 6 U. Through its 6 N, U shares edges with 2 Zn and 4 U. That count leaves out K.", "No moments survive from a start with parallel spins.", "Whether the band gap is direct is left open, since the calculated cell is nearly 4 copies of a smaller one, whose bands it folds together."]}, "run_times": {"relaxation_and_ground_state": ["The learned potential PET-OMat, first guess at the structure, which DFT may not use (16 atoms): 6 s on 4 vCPUs (AMD EPYC).", "r²SCAN single point, 3 runs (16 atoms): from 14 s (196 k-points) to 39 s (50 k-points, spin-polarised) on 4 vCPUs (Intel Xeon), summing to 70 s.", "r²SCAN relaxation (16 atoms, 50 k-points, 7 steps): 47 s on 4 vCPUs (Intel Xeon).", "r²SCAN single point with band energies, 2 runs (16 atoms, 50 k-points): 8 s (bands at 19 k-points) and 33 s (bands at 33 k-points) on 4 vCPUs (Intel Xeon).", "r²SCAN+SOC single point with band energies, 2 runs (16 atoms, 3×3×3 k-mesh): 12 s (with a search for the band edges over many further k-points) and 15 s (bands at 11 k-points) on 16 vCPUs (Intel Xeon).", "Together these used 18 vCPU-minutes."]}}